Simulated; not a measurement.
{"formula": "BaZnSn", "space_group": "P-6m2", "property": "plasma frequency and Fermi velocity", "method": {"name": "r²SCAN", "program": "The DFT code and BoltzTraP2 26.3.1", "known_error": "In our tests on 28 metals, its plasma frequencies missed the measured ones by 13% in the median and were mostly too high, most of all in the magnets Fe and FeSn, at 1.7 and 2.6 times the measured."}, "notes": ["BoltzTraP2 interpolated the bands from 440 irreducible k-points. The sums over the Fermi surface are at 300 K, without spin–orbit coupling. The plasma frequency is Drude's, unscreened. All electrons are taken to have one mean free path λ, which isn't calculated. Correlations that make electrons heavier are left out."], "values": {"plasma_frequency_eV": 1.54, "rms_fermi_velocity_1e5_m_per_s": 3.05, "resistivity_times_mean_free_path_1e-16_ohm_m2": 84.5, "lowest_plasma_frequency_eV": 0.85, "highest_plasma_frequency_eV": 1.79, "resistivity_times_mean_free_path_along_best_axis_1e-16_ohm_m2": 69.2, "resistivity_times_mean_free_path_along_worst_axis_1e-16_ohm_m2": 151}, "structure": {"cell": {"a": 4.656, "c": 5.064}, "sites": [["Ba", "1a", 0, 0, 0], ["Zn", "1d", "1/3", "2/3", 0.5], ["Sn", "1f", "2/3", "1/3", 0.5]], "relaxed_in": "r²SCAN", "starting_structure": "a calculated one from the Alexandria database"}, "ground_state": {"method": "r²SCAN", "program": "dft", "energy_above_hull_meV_per_atom": 13, "magnetic_order": "none"}, "notes_on_the_results": {"notes": ["The plasma frequency is 1.79 eV in the ab plane and 0.85 along c, with a root mean square of 1.54. On their own k-mesh, these sums have 0.31 states per eV and atom at the Fermi level.", "The resistivity times λ is 69.2 × 10⁻¹⁶ Ω m² in the ab plane and 151 along c, with a harmonic mean of 84.5.", "The remaining notes are on the crystal's structure and ground state.", "The crystal lies 13 meV per atom above another structure of this formula, a measured one (COD 1527804) in space group P6_3/mmc."]}, "run_times": {"this_property": ["r²SCAN single point with band energies, 5 runs (3 atoms, 648 k-points): from 7 s (bands at 440 k-points) to 24 s (bands at 320 k-points) on 4 vCPUs, summing to 82 s.", "BoltzTraP2, band interpolation and Boltzmann transport, 3 runs (3 atoms, 3 bands): from 6 s (168 irreducible k-points) to 7 s (70 irreducible k-points) on 4 vCPUs (AMD EPYC), summing to 19 s.", "Together these used 6.7 vCPU-minutes."]}}